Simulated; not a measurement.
{"formula": "La6UO12", "space_group": "R-3", "property": "infrared spectrum", "method": {"name": "r²SCAN, from the harmonic vibrations at Γ and the Born charges", "program": "dft", "known_error": "In our tests of r²SCAN on 200 measured infrared and Raman lines of 41 crystals, half of the frequencies were within 1.6% and nine in ten within 7%, soft ones worst, but no intensity was compared with a measurement."}, "notes": ["By symmetry, the optical modes are 9Ag + 9Eg, seen in Raman spectra alone; and 9Au + 9Eu, seen in infrared spectra alone.", "Only a few kinds of bond are examined in naming a mode's motion, so it may also stretch others.", "The lines are at their harmonic, transverse frequencies. Stability away from Γ wasn't calculated. Intensities are areas, averaged over directions and for a mole of the formula as it's written. A relative one has the largest as 100, and is null where symmetry forbids the line. Brackets give the direction of the field that is absorbed. Only the main shares of the kinetic energy are given.", "In our test on UO₂F₂, two programs' U–O stretches differed by 5 to 7%.", "The values leave out spin–orbit coupling.", "The remaining notes are on the crystal's structure and ground state.", "Where empty 5f levels set the gap, that in r²SCAN can be far narrower than a hybrid functional's, and we haven't tested it against measurement.", "With spin–orbit coupling a gap in r²SCAN is usually too narrow, so it needn't be nearer the real one than the gap without."], "caution": "Some of these results are doubtful; see the notes after them.", "values": {"infrared_active_lines": 18, "strongest_line_cm-1": 303, "its_intensity_km_per_mol": 4493, "total_intensity_km_per_mol": 18322, "highest_polar_longitudinal_frequency_cm-1": 611, "lines": [{"frequency_cm-1": 90, "symmetry": "Eg", "relative_intensity": null, "raman_active": true, "kinetic_energy": "La 93%"}, {"frequency_cm-1": 103, "symmetry": "Au (∥ c)", "relative_intensity": 1, "raman_active": false, "kinetic_energy": "La 83%"}, {"frequency_cm-1": 108, "symmetry": "Eu (⊥ c)", "relative_intensity": 4, "raman_active": false, "kinetic_energy": "La 63%, U 29%"}, {"frequency_cm-1": 113, "symmetry": "Ag", "relative_intensity": null, "raman_active": true, "kinetic_energy": "La 97%"}, {"frequency_cm-1": 118, "symmetry": "Eg", "relative_intensity": null, "raman_active": true, "kinetic_energy": "La 96%"}, {"frequency_cm-1": 124, "symmetry": "Ag", "relative_intensity": null, "raman_active": true, "kinetic_energy": "La 98%"}, {"frequency_cm-1": 124, "symmetry": "Au (∥ c)", "relative_intensity": 3, "raman_active": false, "kinetic_energy": "U 51%, La 41%"}, {"frequency_cm-1": 137, "symmetry": "Eu (⊥ c)", "relative_intensity": 13, "raman_active": false, "kinetic_energy": "La 58%, U 22%, O 20%"}, {"frequency_cm-1": 160, "symmetry": "Ag", "relative_intensity": null, "raman_active": true, "kinetic_energy": "La 79%, O 21%"}, {"frequency_cm-1": 172, "symmetry": "Eu (⊥ c)", "relative_intensity": 5, "raman_active": false, "kinetic_energy": "La 95%"}, {"frequency_cm-1": 178, "symmetry": "Eg", "relative_intensity": null, "raman_active": true, "kinetic_energy": "O 62%, La 38%"}, {"frequency_cm-1": 180, "symmetry": "Au (∥ c)", "relative_intensity": 0, "raman_active": false, "kinetic_energy": "La 91%"}, {"frequency_cm-1": 217, "symmetry": "Eg", "relative_intensity": null, "raman_active": true, "kinetic_energy": "La 60%, O 40%"}, {"frequency_cm-1": 225, "symmetry": "Ag", "relative_intensity": null, "raman_active": true, "kinetic_energy": "O 79%, La 21%", "motion": "turns UO₆ groups"}, {"frequency_cm-1": 228, "symmetry": "Eu (⊥ c)", "relative_intensity": 0, "raman_active": false, "kinetic_energy": "O 91%", "motion": "bends UO₆ groups"}, {"frequency_cm-1": 241, "symmetry": "Au (∥ c)", "relative_intensity": 47, "raman_active": false, "kinetic_energy": "O 88%", "motion": "bends UO₆ groups"}, {"frequency_cm-1": 269, "symmetry": "Eg", "relative_intensity": null, "raman_active": true, "kinetic_energy": "O 95%", "motion": "stretches La–O"}, {"frequency_cm-1": 282, "symmetry": "Au (∥ c)", "relative_intensity": 24, "raman_active": false, "kinetic_energy": "O 96%", "motion": "stretches La–O"}, {"frequency_cm-1": 283, "symmetry": "Eu (⊥ c)", "relative_intensity": 89, "raman_active": false, "kinetic_energy": "O 94%", "motion": "stretches La–O"}, {"frequency_cm-1": 284, "symmetry": "Ag", "relative_intensity": null, "raman_active": true, "kinetic_energy": "O 99%", "motion": "stretches La–O"}, {"frequency_cm-1": 299, "symmetry": "Eg", "relative_intensity": null, "raman_active": true, "kinetic_energy": "O 96%", "motion": "stretches La–O"}, {"frequency_cm-1": 303, "symmetry": "Eu (⊥ c)", "relative_intensity": 100, "raman_active": false, "kinetic_energy": "O 91%", "motion": "stretches La–O"}, {"frequency_cm-1": 306, "symmetry": "Au (∥ c)", "relative_intensity": 3, "raman_active": false, "kinetic_energy": "O 96%", "motion": "bends UO₆ groups"}, {"frequency_cm-1": 314, "symmetry": "Ag", "relative_intensity": null, "raman_active": true, "kinetic_energy": "O 99%", "motion": "bends UO₆ groups"}, {"frequency_cm-1": 341, "symmetry": "Eu (⊥ c)", "relative_intensity": 10, "raman_active": false, "kinetic_energy": "O 86%", "motion": "bends UO₆ groups"}, {"frequency_cm-1": 342, "symmetry": "Eg", "relative_intensity": null, "raman_active": true, "kinetic_energy": "O 99%", "motion": "bends UO₆ groups"}, {"frequency_cm-1": 350, "symmetry": "Au (∥ c)", "relative_intensity": 11, "raman_active": false, "kinetic_energy": "O 96%", "motion": "stretches La–O"}, {"frequency_cm-1": 354, "symmetry": "Ag", "relative_intensity": null, "raman_active": true, "kinetic_energy": "O 98%", "motion": "stretches La–O"}, {"frequency_cm-1": 396, "symmetry": "Au (∥ c)", "relative_intensity": 20, "raman_active": false, "kinetic_energy": "O 96%", "motion": "stretches La–O"}, {"frequency_cm-1": 417, "symmetry": "Ag", "relative_intensity": null, "raman_active": true, "kinetic_energy": "O 99%", "motion": "stretches La–O"}, {"frequency_cm-1": 429, "symmetry": "Eg", "relative_intensity": null, "raman_active": true, "kinetic_energy": "O 98%", "motion": "stretches U–O antisymmetrically"}, {"frequency_cm-1": 459, "symmetry": "Eu (⊥ c)", "relative_intensity": 43, "raman_active": false, "kinetic_energy": "O 94%", "motion": "stretches U–O antisymmetrically"}, {"frequency_cm-1": 510, "symmetry": "Eu (⊥ c)", "relative_intensity": 22, "raman_active": false, "kinetic_energy": "O 97%", "motion": "stretches La–O"}, {"frequency_cm-1": 513, "symmetry": "Au (∥ c)", "relative_intensity": 12, "raman_active": false, "kinetic_energy": "O 95%"}, {"frequency_cm-1": 542, "symmetry": "Eg", "relative_intensity": null, "raman_active": true, "kinetic_energy": "O 98%", "motion": "stretches La–O"}, {"frequency_cm-1": 691, "symmetry": "Ag", "relative_intensity": null, "raman_active": true, "kinetic_energy": "O 100%", "motion": "stretches U–O symmetrically"}]}, "structure": {"cell": {"a": 10.479, "c": 9.994}, "sites": [["La", "18f", 0.0437, 0.2533, 0.6465], ["U", "3a", 0, 0, 0], ["O", "18f", 0.0351, 0.2255, 0.4025], ["O", "18f", 0.0404, 0.1892, 0.8934]], "relaxed_in": "r²SCAN", "starting_structure": "a calculated one from the Materials Project"}, "ground_state": {"method": "r²SCAN", "program": "dft", "energy_above_hull_meV_per_atom": 0, "magnetic_order": "none"}, "notes_on_the_results": {"notes": ["The second strongest line, at 283 cm⁻¹, is 89% as strong as the strongest, so a small error could make them change places.", "The Born charges, as means over directions and each element's atoms, are 4.14 for La, 5.71 for U and −2.55 for O. A line's dipole needn't follow from the mean Born charges, since their principal values run from −3.92 to −1.47 for O."]}, "run_times": {"this_property": ["r²SCAN DFPT Γ-point phonons, permittivity and Born charges with their ground state (19 atoms, 54 k-points, 96-point k-mesh for the field's response in a reduced basis): 6.6 min on 16 vCPUs (Intel Xeon 6975P-C)."]}}